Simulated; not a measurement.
{"formula": "Tl3PbCe3Se8", "space_group": "R-3m", "property": "altermagnetism and spin splitting", "method": {"name": "r²SCAN+rVV10", "program": "dft", "known_error": "Its classing of a given order agreed with a second analysis for all 137 antiferromagnets in our tests, so it is as sure as the calculated order and structure."}, "notes": ["The values leave out spin–orbit coupling.", "The remaining notes are on the crystal's structure and ground state.", "r²SCAN leaves the 4f electron of trivalent Ce at the Fermi level, which can make an insulator a metal. A partly filled 4f shell has several states in r²SCAN, and a calculation can end in one that is up to 0.1 eV per atom above the lowest.", "r²SCAN+rVV10 can give a metal moments that are too large, or that the real one lacks, and can choose the wrong order."], "caution": "The crystal's structure or ground state is in some doubt; see the notes after the results.", "structure": {"cell": {"a": 8.559, "c": 22.333}, "sites": [["Tl", "9d", 0.5, 0, 0.5], ["Pb", "3a", 0, 0, 0], ["Ce", "9e", 0.5, 0, 0], ["Se", "6c", 0, 0, 0.2626], ["Se", "18h", 0.1574, 0.8426, 0.596]], "relaxed_in": "r²SCAN+rVV10", "starting_structure": "a calculated one from the Alexandria database"}, "values": {"is_altermagnet": false, "largest_spin_moment_within_a_sphere_μB": 0.6}, "ground_state": {"method": "r²SCAN+rVV10", "program": "dft", "energy_above_hull_meV_per_atom": 67, "magnetic_order": "antiferromagnetic", "kind_of_order_is_decided_in_this_method": false}, "notes_on_the_results": {"notes": ["In the calculated order, spins are opposed in all of the Ce–Ce pairs at 4.28 Å. The real crystal's pattern can be another.", "It isn't an altermagnet, since a translation takes one spin's atoms to the other's, which makes the two spins' bands the same at every k-point. None of the orders that were searched is one.", "The remaining notes are on the crystal's structure and ground state.", "The magnetic order is undecided, since the lowest states are too close to rank with confidence.", "In its magnetic order, a distortion shifts atoms by up to 0.03 Å, which is averaged out in the structure that is given.", "The ground state's Fermi level lies less than 0.1 eV above a gap of about 0.3 eV, with 2 electrons between them for every 30 atoms."]}}